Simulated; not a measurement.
{"formula": "FrMgCoF6", "space_group": "Imma", "property": "magnetic ordering temperature, exchange couplings and magnons", "method": {"name": "r²SCAN+U (U = 2.3 eV on Co) fit to collinear orders' energies, with a classical Monte Carlo", "program": "The DFT code and UppASD 6.0.2", "known_error": "On oxides and fluorides with a U it was mostly too low, and came within a quarter of the measured ordering temperature for 7 of 9 in our first test but only 1 of 11 in a second, where it gave 0.1 to 2 times the measured one, and it was far too high for a ferromagnetic iodide."}, "notes": ["The couplings are from the energies of collinear orders, with the relaxed crystal held. 14 runs were made, in cells of up to 36 atoms. The k-meshes have 24 to 45 points.", "The magnons are from linear spin-wave theory without anisotropy.", "The Curie–Weiss temperature is much rougher than an ordering temperature, and can have the wrong sign where couplings compete.", "A coupling's neighbours are the number of such pairs that an atom of its first site has, on average.", "With the same couplings, quantum spins S would have mean-field and Curie–Weiss temperatures (S + 1)/S times as large as these classical ones.", "With a U the couplings and magnons may still be too strong. Classical spins order too low, which can hide that in the temperature.", "The values leave out spin–orbit coupling.", "The remaining notes are on the crystal's structure and ground state.", "Nearly all the compounds of Fr from which the hull is built are copies of like elements' compounds, so a missing competing phase is likelier than usual.", "In our tests on five chlorides and bromides, the gap in r²SCAN with a U was up to 1.5 eV too narrow. We have tested no fluoride, whose gap may be several eV too narrow.", "r²SCAN+U can choose the wrong magnetic order, or give one to a crystal that really has none."], "values": {"neel_temperature_K": 30, "mean_field_temperature_K": 101, "curie_weiss_temperature_K": -100, "model_keeps_the_order": true, "magnon_bandwidth_meV": 13, "fastest_magnon_speed_km_per_s": 7.1, "slowest_magnon_speed_km_per_s": 1.6, "mean_spins_with_what_they_induce_μB": {"Co": 4.0}, "chief_couplings": [{"pair": "Co–Co", "distance_Å": 3.68, "neighbours": 2, "spins": "opposed", "J_meV": -12.3}, {"pair": "Co–Co", "distance_Å": 6.29, "neighbours": 4, "spins": "opposed", "J_meV": -0.34}, {"pair": "Co–Co", "distance_Å": 7.29, "neighbours": 4, "spins": "parallel", "J_meV": -0.01}, {"pair": "Co–Co", "distance_Å": 7.36, "neighbours": 2, "spins": "parallel", "J_meV": 0.07}]}, "structure": {"cell": {"a": 7.357, "b": 7.284, "c": 10.258}, "sites": [["Fr", "4e", 0, 0.25, 0.6311], ["Mg", "4a", 0, 0, 0], ["Co", "4c", 0.25, 0.25, 0.25], ["F", "4e", 0, 0.25, 0.3162], ["F", "4e", 0, 0.25, 0.9347], ["F", "16j", 0.1949, 0.0617, 0.1293]], "relaxed_in": "r²SCAN+U (U = 2.3 eV on Co)", "starting_structure": "a guess, made by putting other elements into another crystal's structure, with its cell estimated from like compounds, by learned potentials and a fit to DFT's volumes"}, "ground_state": {"method": "r²SCAN+U", "program": "dft", "energy_above_hull_meV_per_atom": 0, "magnetic_order": "antiferromagnetic"}, "notes_on_the_results": {"notes": ["They are fitted to E = −Σ J e·e over pairs of unit vectors, so a positive J favours parallel spins. There are 6 couplings, out to 7.4 Å, which take in those of longer bonds. Of the couplings, 2 are too small to tell from none, and taken as none. The fit misses the energies by 0.02 meV per spin, where those energies span 26 meV per spin.", "All of one atom's couplings add up to: Co +26.0 meV. In such a sum each counts as positive where it favours this order. In the model, parallel spins lie 26 meV per spin above this order, with the structure held.", "In the model this order is stable against every small turn, so no spiral, canting or other order lies lower."]}, "run_times": {"this_property": ["r²SCAN+U single point, 2 runs (18 atoms, 45 k-points, spin-polarised): 70 s each on 4 vCPUs (Intel Xeon).", "r²SCAN+U single point, 12 runs (36 atoms, 24 k-points, spin-polarised): 23 to 82 s each on 16 vCPUs, summing to 9.1 min.", "UppASD, classical Heisenberg Monte Carlo temperature scan with the model's ground state and spin waves (2 spins and 12 couplings per cell, supercells of some thousands of spins): 21 s on 16 vCPUs (AMD EPYC).", "Together these used 2.7 vCPU-hours."]}}